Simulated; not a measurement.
{"material": "P2₁/m TaSe₃(001) on Pm-3m YbPd(110)", "family": "joints between two conductors", "design": {"substrate": "YbPd", "film": "TaSe3", "fit": 1}, "method": "One abrupt interface between two stoichiometric slabs in vacuum, at 0 K, with the film strained to the substrate. Indices are on the axes of each space group's standard setting. Each crystal was relaxed beforehand in r²SCAN+rVV10 in VASP. The learned potential PET-MAD ranked its faces and endings, and with D3 chose the arrangement, and but for magnetic metals and some other magnets set the film's thinning and inner displacements and each slab's far face, which DFT holds as they are. r²SCAN+rVV10 in our DFT code (PAW, 480 eV, dipole correction) relaxed up to 6 Å on each side of the interface, and the same atoms of each slab alone, for up to three pairs of endings. The values are those of the pair with the highest work of separation less the cost of its two cuts, which is the potential's less what the bare slabs gain in DFT.", "check_against_measurements": {"summary": "The works were compared with published values for 30 pairs. The 6 pairs of solid elements, whose values rest on estimated surface energies, were 0.27 J/m² off (root mean square), but the 24 of a metal on a carbide, nitride or boride, mostly measured as liquid drops and then raised by 28% (the median by which the solid metals' calculated surface energies exceed their liquids' measured surface tensions), were 1.3 J/m² too high on average, and their differences hardly beat predicting none (1.15 against 1.26 J/m²). The work functions of 41 faces, nearly all of elements, were 0.31 eV off, and 0.11 eV too low on average. Works between other compounds, and the distance, are unchecked. About a fifth of the library was added after this comparison: most of its magnets, ordered alloys and semimetals, every crystal of over 24 atoms, and those with Pr, Nd or a noble gas.", "properties": {"work of separation": {"bar": "missed, with an error in a change of 1.18 J/m², against a bar of 0.45 and 1.44 for predicting no change", "least_change_taken_as_resolved": "1.45 J/m²"}, "contact potential": {"bar": "missed, with an error in a change of 0.41 eV, against a bar of 0.30 and 0.82 for predicting no change", "least_change_taken_as_resolved": "0.45 eV"}}}, "warnings": ["Nothing tests how far the two crystals would react in time, or whether this interface could be grown. Other faces, endings or oxygen contents can give very different values."], "substrate": {"formula": "YbPd", "space_group": "Pm-3m", "lattice_lengths_A": [3.39, 3.39, 3.39], "face": "(110)", "cells_in_the_ending": 1, "outer_planes_before_relaxing": "YbPd, YbPd at 2.4 Å", "on_the_relaxed_bare_face": "each element's outermost atom lies at a depth of 0.0 Å for Yb and 0.3 Å for Pd", "bare_work_function_eV": 3.27}, "film": {"formula": "TaSe3", "space_group": "P2_1/m", "lattice_lengths_A": [9.876, 3.516, 10.539], "face": "(001)", "cells_in_the_ending": 1, "outer_planes_before_relaxing": "Se, Se₂ at 0.6 Å, Ta at 1.1 Å, Ta at 2.5 Å", "on_the_relaxed_bare_face": "each element's outermost atom lies at a depth of 0.0 Å for Se and 1.5 Å for Ta", "note": "The lattice lengths are the unstrained crystal's, and the bare levels the strained film's.", "bare_work_function_eV": 5.66}, "fit": "1 cell of TaSe₃(001) on 2 of YbPd(110), with [010] along [001], in 32.5 Å² and 52 atoms; the film is strained by −2.9% and −3.6% in the plane and +3.7% along its normal", "values": {"work_of_separation_J_per_m2": 1.77, "shortest_distance_across_A": 2.48, "contact_potential_eV": 2.4}, "standard_errors": {}, "definitions": {"work_of_separation_J_per_m2": "The energy to part the interface into two relaxed slabs, with the film still strained.", "shortest_distance_across_A": "The shortest distance between an atom of the substrate and one of the film.", "contact_potential_eV": "The film's work function less the substrate's, on the bare faces that join."}, "search": ["the learned potential PET-MAD, with D3's dispersion, relaxed 32 placings, and has a work of separation of 1.84 J/m² for this one", "YbPd ends, before relaxing and in one cell of its face, in YbPd, YbPd at 2.4 Å", "TaSe₃ ends, before relaxing and in one cell of its face, in Se, Se₂ at 0.6 Å, Ta at 1.1 Å, Ta at 2.5 Å", "the potential has no spin, and was given Ca in place of Yb"], "other_endings": [], "bonding": "shortest distance across 2.48 Å (Se–Pd, the film's atom first); contacts within 1.17 times their covalent radii and 0.7 Å of both atoms' shortest: Se–Pd 3.1 per nm² at 2.48 Å, Se–Yb 15.4 per nm² at 2.89–3.09 Å", "structure": {"cell_A": [[3.39, 0.0, 0.0], [0.0, 9.588, 0.0], [0.0, 0.0, 46.08]], "symbols": "Yb Pd Yb Pd Yb Pd Yb Pd Yb Pd Yb Pd Yb Pd Yb Pd Yb Pd Yb Pd Se Se Se Ta Ta Se Se Se Se Se Se Ta Ta Se Se Se Se Se Se Ta Ta Se Se Se Se Se Se Ta Ta Se Se Se", "substrate_atoms": 20, "positions_from_the_learned_potential_A": [[3.39, 0.0, 7.1], [1.69, 2.4, 7.54], [3.39, 2.4, 9.83], [1.69, 0.0, 9.63], [0.0, 0.0, 12.3], [1.69, 2.4, 12.3], [3.39, 2.34, 14.76], [1.69, 9.53, 15.06], [0.0, 9.47, 17.73], [1.69, 2.16, 17.03], [3.39, 4.8, 7.1], [1.69, 7.19, 7.54], [3.39, 7.19, 9.83], [1.69, 4.8, 9.63], [0.0, 4.79, 12.3], [1.69, 7.19, 12.3], [0.0, 7.19, 14.69], [1.69, 4.76, 14.94], [3.39, 4.49, 17.64], [1.7, 6.77, 16.87], [3.38, 2.75, 38.98], [3.39, 5.85, 38.09], [1.69, 8.66, 37.72], [1.69, 3.92, 37.47], [3.39, 7.65, 36.0], [3.39, 2.92, 35.78], [1.69, 9.56, 35.43], [1.7, 5.78, 35.32], [3.39, 7.55, 33.24], [3.39, 3.79, 33.15], [1.69, 0.76, 32.75], [1.69, 5.69, 32.55], [3.39, 9.38, 31.03], [0.0, 4.64, 30.84], [1.7, 7.44, 30.47], [1.69, 1.42, 29.88], [3.39, 8.97, 28.22], [3.39, 2.96, 27.63], [1.7, 5.75, 27.26], [1.69, 1.02, 27.07], [3.39, 4.7, 25.55], [3.39, 0.04, 25.37], [1.69, 6.61, 24.94], [1.7, 2.84, 24.86], [0.0, 4.55, 22.79], [3.39, 0.78, 22.81], [1.69, 7.49, 22.36], [1.7, 2.63, 22.08], [3.39, 6.42, 20.78], [3.39, 1.67, 20.28], [1.69, 4.51, 20.09], [1.69, 7.61, 19.18]], "relaxed_positions_A": [[3.39, 0.0, 7.1], [1.69, 2.4, 7.54], [3.39, 2.4, 9.83], [1.69, 0.0, 9.63], [0.0, 0.0, 12.3], [1.69, 2.4, 12.3], [3.39, 2.33, 14.73], [1.69, 9.53, 15.02], [-0.0, 9.52, 17.64], [1.69, 2.19, 16.96], [3.39, 4.8, 7.1], [1.69, 7.19, 7.54], [3.39, 7.19, 9.83], [1.69, 4.8, 9.63], [0.0, 4.79, 12.3], [1.69, 7.19, 12.3], [-0.0, 7.2, 14.68], [1.69, 4.74, 14.88], [3.39, 4.48, 17.56], [1.69, 6.72, 16.85], [3.38, 2.76, 38.91], [3.39, 5.86, 38.01], [1.69, 8.67, 37.64], [1.7, 3.93, 37.39], [3.39, 7.65, 35.92], [3.39, 2.93, 35.71], [1.69, 9.57, 35.36], [1.7, 5.79, 35.24], [3.39, 7.56, 33.16], [3.39, 3.79, 33.08], [1.69, 0.77, 32.67], [1.69, 5.7, 32.47], [3.39, 9.38, 30.96], [0.0, 4.64, 30.77], [1.7, 7.45, 30.39], [1.69, 1.43, 29.81], [3.39, 8.98, 28.14], [3.39, 2.96, 27.56], [1.7, 5.76, 27.18], [1.7, 1.03, 27.0], [3.39, 4.71, 25.47], [3.39, 0.05, 25.29], [1.69, 6.62, 24.87], [1.7, 2.85, 24.78], [-0.0, 4.54, 22.69], [3.39, 0.81, 22.75], [1.69, 7.51, 22.25], [1.69, 2.63, 21.98], [3.39, 6.43, 20.68], [3.39, 1.69, 20.19], [1.69, 4.53, 19.96], [1.69, 7.7, 19.12]], "largest_force_eV_per_A": 0.026}, "run_times": ["structure search with the learned potential PET-MAD and D3 (52 atoms): 73 s on 16 vCPUs (AMD EPYC).", "r²SCAN+rVV10 relaxation of a slab in our DFT code, 2 runs (20 to 52 atoms): 221 to 1,016 s each on 16 vCPUs (Intel Xeon).", "r²SCAN+rVV10 single point of a slab in our DFT code, 2 runs (20 to 52 atoms): 222 to 1,080 s each on 16 vCPUs (Intel Xeon).", "r²SCAN+rVV10 relaxation of a slab in our DFT code (32 atoms): 115 s on 16 vCPUs (Intel Xeon).", "r²SCAN+rVV10 single point of a slab in our DFT code (32 atoms): 65 s on 16 vCPUs (Intel Xeon)."]}